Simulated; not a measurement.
{"formula": "CsSr2IO6", "space_group": "R3", "property": "spin–orbit splittings at the band edges", "method": {"name": "r²SCAN with spin–orbit coupling", "program": "dft", "known_error": "In our tests on 11 semiconductors with no atom heavier than tellurium, r²SCAN's split-off energies were typically 5% under the measured ones (in Carrier and Wei, arXiv:cond-mat/0403409), while its gaps are usually too narrow, and its spin splittings have had only one test against measurement (Sakano et al., arXiv:1205.3005)."}, "notes": ["The bands, and so the gap, were made self-consistent with spin–orbit coupling, with no atom moved.", "Coordinates of k are in the reciprocal axes of the conventional cell.", "The remaining notes are on the crystal's structure and ground state.", "The gap in r²SCAN is typically 20 to 30% too narrow, by our tests."], "structure": {"cell": {"a": 6.115, "c": 16.694}, "sites": [["Cs", "3a", 0, 0, 0], ["Sr", "3a", 0, 0, 0.2175], ["Sr", "3a", 0, 0, 0.7473], ["I", "3a", 0, 0, 0.5495], ["O", "9b", 0.042, 0.2782, 0.4877], ["O", "9b", 0.1337, 0.7399, 0.2862]], "relaxed_in": "r²SCAN", "starting_structure": "a calculated one from the Alexandria database"}, "values": {"r²SCAN_gap_without_the_coupling_eV": 3.16, "r²SCAN_gap_with_the_coupling_eV": 3.17, "valence_top_at": "zone-boundary point k = (0, 0, 1.5)", "conduction_bottom_at": "Γ", "valence_spin_splitting_meV": 0, "valence_spin_splitting_coefficient_α_eV_Å": "under 0.05", "conduction_spin_splitting_meV": 0, "conduction_spin_splitting_coefficient_α_eV_Å": "under 0.05"}, "ground_state": {"method": "r²SCAN", "program": "dft", "energy_above_hull_meV_per_atom": 69, "magnetic_order": "none"}, "notes_on_the_results": {"notes": ["Without the coupling, the valence edge at the zone-boundary point k = (0, 0, 1.5) has three levels within 126 meV. With it, the second pair of levels there lies 112 meV lower than the first, and the third 140 meV lower. The closest fit to one threefold level has a split-off energy of 38 meV. That doesn't count as a value, since unrelated levels can fit so small an energy by chance.", "Without the coupling, the conduction edge isn't a threefold level that lies clear of the other bands, so it gets no split-off energy.", "Spins at the valence edge: the band's two branches lie within 1 meV of each other. Near the zone-boundary point k = (0, 0, 1.5) they have no splitting that is linear in k, or one with a coefficient under 0.05 eV Å. The fit gives about 0.024, which is too small to be resolved here.", "Spins at the conduction edge: the band's two branches lie within 1 meV of each other. Near Γ they have no splitting that is linear in k, or one with a coefficient under 0.05 eV Å. The fit gives about 0.045, which is too small to be resolved here."]}, "run_times": {"this_property": ["r²SCAN+SOC single point with band energies (10 atoms, 4×4×4 k-mesh, with a search for the band edges over many further k-points): 11 s on 16 vCPUs (AMD EPYC)."]}}